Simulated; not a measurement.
{"formula": "Rh2PdGe2", "space_group": "P4/mbm", "property": "plasma frequency and Fermi velocity", "method": {"name": "r²SCAN", "program": "The DFT code and BoltzTraP2 26.3.1", "known_error": "In our tests on 28 metals, its plasma frequencies missed the measured ones by 13% in the median and were mostly too high, most of all in the magnets Fe and FeSn, at 1.7 and 2.6 times the measured."}, "notes": ["BoltzTraP2 interpolated the bands from 357 irreducible k-points. The sums over the Fermi surface are at 300 K, without spin–orbit coupling. The plasma frequency is Drude's, unscreened. All electrons are taken to have one mean free path λ, which isn't calculated. Correlations that make electrons heavier are left out."], "values": {"plasma_frequency_eV": 4.33, "rms_fermi_velocity_1e5_m_per_s": 5.2, "resistivity_times_mean_free_path_1e-16_ohm_m2": 14.8, "lowest_plasma_frequency_eV": 3.88, "highest_plasma_frequency_eV": 5.12, "resistivity_times_mean_free_path_along_best_axis_1e-16_ohm_m2": 10.9, "resistivity_times_mean_free_path_along_worst_axis_1e-16_ohm_m2": 18.0}, "structure": {"cell": {"a": 7.1, "c": 2.868}, "sites": [["Rh", "4g", 0.1421, 0.6421, 0], ["Pd", "2b", 0, 0, 0.5], ["Ge", "4h", 0.3449, 0.8449, 0.5]], "relaxed_in": "r²SCAN", "starting_structure": "a calculated one from the Alexandria database"}, "ground_state": {"method": "r²SCAN", "program": "dft", "energy_above_hull_meV_per_atom": 79, "magnetic_order": "none"}, "notes_on_the_results": {"notes": ["The plasma frequency is 3.88 eV in the ab plane and 5.12 along c, with a root mean square of 4.33. On their own k-mesh, these sums have 0.38 states per eV and atom at the Fermi level.", "The resistivity times λ is 18.0 × 10⁻¹⁶ Ω m² in the ab plane and 10.9 along c, with a harmonic mean of 14.8."]}, "run_times": {"this_property": ["r²SCAN single point with band energies (10 atoms, 288 k-points, bands at 66 k-points): 30 s on 4 vCPUs (Intel Xeon).", "r²SCAN single point with band energies, 4 runs (10 atoms, 288 k-points): from 7 s to 17 s (both of those: bands at 320 k-points) on 16 vCPUs, summing to 41 s.", "BoltzTraP2, band interpolation and Boltzmann transport, 3 runs (10 atoms, 6 bands): from 5 s (159 irreducible k-points) to 6 s (66 irreducible k-points) on 4 vCPUs (Intel Xeon), summing to 16 s.", "Together these used 14 vCPU-minutes."]}}